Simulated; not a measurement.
{"formula": "Ta4N5", "space_group": "I4/m", "property": "surface energy and work function", "of": {"face": "(1 0 1)", "termination": "N, with Ta at 0.45 Å beneath it as cut"}, "method": {"name": "r²SCAN on a slab", "program": "dft", "known_error": "In our r²SCAN tests, work functions were 0.2 eV too low on average and up to 0.7 (37 faces of 16 crystals), and five elements' mean surface energies within 21% of measurement; compounds' are untested."}, "notes": ["The surface stress is rough: in our test on one face of a metal, it went from 0.8 to 1.9 N/m with the mesh and the thickness.", "The cut breaks 25.2 Ta–Ta (2.95 to 3.31 Å) and 21.6 Ta–N (2.14 to 2.20 Å) bonds per nm², for the two new faces together.", "The slab is bare and stoichiometric. A learned potential (PET-OMat) chose its cut and starting positions, from which r²SCAN relaxed it. A reconstruction may have been missed, and no other thickness was tried.", "The values leave out spin–orbit coupling."], "structure": {"cell": {"a": 6.866, "c": 4.264}, "sites": [["Ta", "8h", 0.1055, 0.2829, 0], ["N", "2a", 0, 0, 0], ["N", "8h", 0.1915, 0.5918, 0]], "relaxed_in": "r²SCAN", "starting_structure": "a calculated one from the Materials Project", "slab": {"atoms": 27, "thickness_A": 10.9, "surface_cell": {"a": 5.3, "b": 5.3, "gamma": 80.7}}}, "values": {"surface_energy_J_per_m2": 2.14, "work_function_eV": 3.7, "tensile_surface_stress_averaged_over_directions_N_per_m": -0.4, "outer_atoms_move_out_from_slab_middle_A": {"N": -0.12}}, "ground_state": {"method": "r²SCAN", "program": "dft", "energy_above_hull_meV_per_atom": 52, "magnetic_order": "none"}, "run_times": {"this_property": ["The learned potential PET-OMat, first guess at the structure, which DFT may not use (9 atoms): 9 s on 4 vCPUs (Intel Xeon).", "The learned potential PET-OMat, screening and relaxations of candidate slabs, 3 runs (at most 112 atoms): from 47 s (1 face) to 3.4 min (14 faces) on 16 vCPUs (AMD EPYC), summing to 5.0 min.", "r²SCAN relaxation in a fixed cell, 3 runs (cell with vacuum): from 89 s (27 atoms, 81 k-points, 7 steps) to 2.3 min (45 atoms, 36 k-points, 6 steps) on 16 vCPUs (AMD EPYC), summing to 5.6 min.", "r²SCAN single point, 6 runs: from 19 s (9 atoms, 2,178 k-points) to 97 s (27 atoms, 169 k-points, cell with vacuum) on 16 vCPUs, summing to 4.9 min.", "Together these used 4.2 vCPU-hours.", "These runs were for 3 cuts of its faces together."]}}